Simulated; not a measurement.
{"formula": "Sc6Ge2SbS3", "space_group": "C2/m", "property": "optical response and colour of a metal", "method": {"name": "r²SCAN", "program": "dft", "known_error": "In our tests on 21 metals, its reflectance near 633 nm missed the measured one by 4 percentage points in the median, but by 19 to 28 in copper, TiN and AuAl₂, and in an earlier test by 38 in VN."}, "notes": ["The spectrum is that of independent particles, without local fields or spin–orbit coupling. The free electrons' damping isn't calculated, but taken as 0.1 eV. The transitions between bands are smeared by 0.1 eV, and their lifetimes, which would smooth peaks and dips, are left out.", "A reflectance is a flat surface's at normal incidence, and the colour is that of its mirror reflection in daylight. They and ε are means over polarisations. The film is free-standing and has that mean ε, and the sunlight is AM1.5G. The sphere is far smaller than the wavelength, and a value for a range is a mean over photon energy.", "The lowest plasmon is taken as the first energy at which ε₁ rises through zero with an ε₂ under 2, or under 5 if that zero is sharp. The strongest peak of energy loss can lie far higher. Over 8 eV ε₁ often grazes zero, so the plasmon can be many eV wide, and another zero could have counted. Its energy hasn't been tested against measurement."], "structure": {"cell": {"a": 16.804, "b": 3.839, "c": 7.734, "beta": 103.56}, "sites": [["Sc", "4i", 0.1685, 0, 0.5826], ["Sc", "4i", 0.1735, 0, 0.0928], ["Sc", "4i", 0.4978, 0, 0.7315], ["Ge", "4i", 0.3332, 0, 0.6656], ["Sb", "2a", 0, 0, 0], ["S", "2c", 0, 0, 0.5], ["S", "4i", 0.3345, 0, 0.1668]], "relaxed_in": "r²SCAN", "starting_structure": "a calculated one from the Alexandria database"}, "values": {"unscreened_plasma_energy_of_free_electrons_eV": 3.27, "least_unscreened_plasma_energy_over_polarisations_eV": 3.08, "polarisation_of_plasmon_and_onset": "in the direction in which the crystal conducts best", "lowest_plasmon_eV": 17.53, "interband_onset_eV": null, "reflectance_percent": {"450 nm": 39, "550 nm": 43, "633 nm": 43, "650 nm": 42}, "permittivity_at_633_nm": {"ε1": 6.4, "ε2": 14}, "interband_ε2": {"0.5 eV": 3.7, "0.75 eV": 9.2, "1 eV": 12, "1.25 eV": 13, "1.5 eV": 13, "2 eV": 14, "3 eV": 9.8, "5 eV": 7.4}, "colour_CIELAB": {"L*": 71, "a*": 0, "b*": 4, "C*": 4}, "sunlight_absorbed_by_an_opaque_piece_percent": 57, "daylight_through_a_10_nm_film_percent": 33, "width_of_hyperbolic_range_eV": 0.0, "absorption_of_a_small_sphere_in_water_um2_per_um3": {"400 to 700 nm": 17, "700 to 1350 nm": 6.5}, "mean_interband_ε2_from_800_to_2500_nm": 11}, "ground_state": {"method": "r²SCAN", "program": "dft", "energy_above_hull_meV_per_atom": 48, "magnetic_order": "none"}, "notes_on_the_results": {"notes": ["The free electrons' plasma energy is 3.27 eV (3.5 along b, 3.2 at 49° from a and 3.1 at 35° from c). The plasmon is given for light polarised in the direction in which the crystal conducts best. That polarisation's ε₁ first rises through zero at 0.74 eV, but with an ε₂ of 15 that is too damped to count as a plasmon. The lowest zero that is sharp, or has little loss, is the plasmon at 17.53 eV.", "Up to 8 eV, the mean ε₂ of the transitions between bands has a local peak of 14 at 2.0 eV. For light polarised in the direction in which the crystal conducts best, the ε₂ of the transitions between bands is already over 1 at 0.3 eV, the lowest energy that is looked at, so no onset is given. A clear window, in which it stays under 1 just above the plasmon, is looked for only where the plasmon lies under 5 eV.", "At 633 nm, depending on the polarisation, the reflectance runs from 40 to 48%, a contrast of 8 points.", "The absorption of a small sphere of it in water has no strong, clear peak between 0.5 and 5 eV, but rises to 47 μm² per μm³ by 5 eV. The sphere's plasmon needs ε₁ near −3.5 and a small ε₂.", "From 5.92 eV to 6.46 eV, ε₁ is negative for one polarisation and positive for another, and that is the widest of several such stretches. But to count as hyperbolic it has to be larger in size than ε₂ in both, and no such range is 0.05 eV wide. Within that stretch it comes nearest at 6.13 eV, where ε is −0.82 + 7.1i along b and 0.79 + 7.0i at 36° from c."]}, "run_times": {"this_property": ["r²SCAN single point with independent-particle optics (12 atoms, 288 k-points, 144-point k-mesh for the optics, 165 bands, k·p interpolation between the k-points): 71 s on 16 vCPUs (AMD EPYC)."]}}